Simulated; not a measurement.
{"title": "Electromigration barriers: the Y vacancy on Al3Y(0001)", "crystal": {"formula": "Al3Y", "structure": "D019", "space group": "P6_3/mmc (194)", "r²SCAN conventional cell's edges in Å, and its angles": [6.299, 6.299, 4.569, 90.0, 90.0, 120.0]}, "face": "An ideal cut, bare and relaxed, with no search for a reconstruction or segregation. It has Al and Y outermost.", "method": "Plane-wave PAW DFT, in a periodic slab of 60 atoms, 9.1 Å thick, with its lowest layers held, about 15 Å of vacuum and a dipole correction, at the perfect crystal's lattice at 0 K, with no spin–orbit coupling or zero-point energy. The learned potential PET-MAD proposed the starting structures, and gives none of the values. Structures and vibrations are r²SCAN's, without spin, with 0.25 eV of Gaussian smearing and k-points about 0.19 Å⁻¹ apart. Energies are single points on an interpolated mesh that is twice as fine, extrapolated from 0.15 eV of smearing to none, each with a search for lower electronic and magnetic states at 0.33 Å⁻¹. PBEsol and RPBE take those structures, scaled to their own volumes of the crystal. The smooth cutoff's middle is 360 eV in r²SCAN and 360 eV in the others.", "lab_check": "This method missed its lab check. The main method differed from 11 measured barriers of a metal's own adatom, on faces of Al, Cu, Ir, Rh and W, by 22% on average (9 too high), and gave no value for 1 more. Our limit for passing is 20%. Vacancies, formation energies and compounds' faces are unchecked.", "our_tests": "In r²SCAN, on pure metals, larger slabs moved 47 defects' easiest barriers on average by 5% of their mean size (0.29 eV at most, and 8 by over 10%), their formation energies by 10% (0.22 eV, and 22), and 39 activation energies by 4% (0.28 eV, and 7). Denser k-points moved barriers and activation energies by under 1% on average, and δD's prefactor by up to twofold. Compounds' faces weren't tested so. A search can miss a lower form or route. ", "about": "As this defect travels it carries 1 Y atom the other way. A migration barrier is the highest saddle of the lowest route found on which the defect advances without end, over the lowest form that has the same atoms, which needn't lie on that route. How much it carries depends on its number too, so the activation energy adds its formation energy, with atoms taken from or given to the bulk. That is an effective energy at 300 °C, with the chemical potentials that the bulk's single defects set at the exact composition. δD is its number per area in equilibrium, with its vibrations' entropy, times its diffusion coefficient and an atom's volume, on a terrace with no steps or thermal expansion. Neither δD nor the activation energy is given where it forms for under 0.15 eV in this slab, since a face with so cheap a defect wouldn't stay as it was cut. Rates are from classical harmonic transition-state theory, with the forms in equilibrium with each other, and are poor for barriers under about 0.15 eV. All methods use r²SCAN's vibrations of all the free atoms, in which any mode under 0.6 THz counts as that, but for a saddle's unstable one. Diffusion is that of a walk on the listed hops. A hop with no prefactor of its own takes that of r²SCAN's limiting one, and a form with no vibrations of its own takes the entropy of r²SCAN's lowest. The walk's count of parallel paths can be threefold off. The temperatures stand for a working chip, an accelerated test and the hottest step in making its wiring, at zero pressure. The current's force isn't calculated here. Lengths are in Å, volumes in Å³, charges in e and moments in μB. Directions have three indices. Bader charges are rough, and are left out where the program found their basins unstable. In r²SCAN the Y vacancy on (0001) rests at 0 K as Al vacancy and Al on Y's site, which is 0.13 eV lower, and its barrier counts from there.", "search": {"about": "The potential tried hops of near atoms of either element into an empty site, and of two in a chain where one alone fell back. The defect had to stay within about 5 Å across, with at most three further misplaced atoms or empty sites, and no deeper than 1.6 Å. That width left out its displaced neighbours. A second search, from another seed, went on from the first. It sought no saddle over 7 eV. r²SCAN screened the likely hops by single points, and refined the lowest routes by climbing-image elastic bands.", "on the potential": {"forms": 3, "elastic bands": 14}, "in r²SCAN": {"single points": 3, "relaxations": 3, "elastic bands": 0}}, "effective formation energy of its lowest form, eV": {"RPBE": 0.8}, "supercell": [[0.0, -10.9106, 0.0], [9.4488, 5.4553, 0.0], [0.0, 0.0, 24.0]], "top layers of the clean face, in r²SCAN": {"Al": {"mean Bader charge": -0.41}, "Y": {"mean Bader charge": 1.42}}, "forms, with energies over each method's lowest": [{"form": 1, "energy, eV": {"r²SCAN": 0.0, "PBEsol": 0.02, "RPBE": 0.0}, "in r²SCAN": {"parts": [{"part": "Al vacancy", "site's depth under the top": 0.0, "neighbours": {"Al": "2 at 2.78, 2 at 3.19, 2 at 3.50", "Y": "1 at 2.98, 2 at 3.24"}, "neighbours in the perfect cell": {"Al": "2 at 2.81, 2 at 2.82, 2 at 3.48", "Y": "1 at 3.07, 2 at 3.16"}}, {"part": "Al on Y's site", "site's depth under the top": 0.1, "neighbours": {"Al": "4 at 2.79, 2 at 2.81, 2 at 2.91, 1 at 2.97"}}], "the parts' distances from each other, from an antisite's lattice site": [5.27], "structure": {"elements, in order": "Al18Y6Al27Y8", "positions": [[1.3688, 0.7903, 6.5], [4.9304, 0.7903, 6.5], [3.1496, -7.0358, 6.5], [8.0801, 4.665, 8.7844], [4.5184, -6.2455, 8.7844], [6.2992, 1.5805, 8.7844], [4.5184, -4.665, 6.5], [8.08, -4.665, 6.5], [6.2992, -1.5805, 6.5], [1.7808, -6.2455, 8.7844], [7.668, -0.7903, 8.7844], [0.0, -9.3301, 8.7844], [7.668, 0.7903, 6.5], [1.7808, -4.665, 6.5], [0.0, -1.5805, 6.5], [4.9305, -0.7903, 8.7844], [1.3688, -0.7903, 8.7844], [3.1496, -3.8748, 8.7844], [6.2992, 3.6369, 6.5], [3.1496, 1.8184, 8.7844], [0.0, -7.2737, 6.5], [6.2992, -3.6369, 8.7844], [3.1496, -1.8184, 6.5], [0.0, -3.6369, 8.7844], [1.3044, 0.7527, 11.0492], [4.8996, 0.8776, 11.094], [3.2151, -7.1111, 11.0725], [7.7733, 4.493, 13.3194], [4.8257, -6.4173, 13.3192], [6.2994, 1.9386, 13.32], [1.0691, 0.6069, 15.6566], [6.3, 3.7093, 15.6987], [3.491, -7.2357, 15.6202], [4.5907, -4.6929, 11.0598], [8.0081, -4.693, 11.0597], [6.2993, -1.4711, 11.0403], [1.9789, -6.3303, 13.3344], [7.6191, -0.5989, 13.414], [-0.1725, -9.4255, 13.3316], [4.8526, -4.816, 15.5474], [7.7463, -4.8161, 15.5477], [4.9569, 1.2584, 15.624], [7.6989, 0.8775, 11.0946], [1.8453, -4.7023, 11.0491], [-0.0652, -1.6557, 11.0726], [4.9797, -0.5991, 13.413], [1.1713, -0.8758, 13.3347], [3.3223, -3.9693, 13.3314], [7.6422, 1.2593, 15.6244], [2.0808, -4.8477, 15.6562], [-0.3401, -1.7811, 15.6212], [6.2995, 3.6414, 10.8533], [2.9405, 1.6877, 13.3842], [-0.0034, -7.2676, 11.1397], [6.2995, -3.4336, 13.2668], [0.075, -7.2897, 15.4224], [3.1533, -1.8123, 11.1392], [0.2092, -3.7676, 13.3837], [3.076, -1.8339, 15.4229]]}}}, {"form": 2, "energy, eV": {"r²SCAN": 0.12, "PBEsol": 0.09, "RPBE": 0.08}, "in r²SCAN": {"parts": [{"part": "Al vacancy", "site's depth under the top": 0.0}, {"part": "Al on Y's site", "site's depth under the top": 0.1}], "the parts' distances from each other, from an antisite's lattice site": [3.16]}}, {"form": 3, "energy, eV": {"r²SCAN": 0.13, "PBEsol": 0.0, "RPBE": 0.08}, "in r²SCAN": {"parts": [{"part": "Y vacancy", "site's depth under the top": 0.1}]}}], "hops, with energies likewise": [], "directions": {"in any direction": "The search found no route that advances without end."}, "for reference, copper's vacancy on (111), calculated alike": {"migration barrier, eV": {"r²SCAN": 0.74, "RPBE": 0.63}, "activation energy, with its formation, eV": {"r²SCAN": 1.61, "PBEsol": 1.68, "RPBE": 1.35}}, "doubts": ["Some of these results are doubtful; see the notes after them."], "notes_on_the_results": {"doubts": ["In r²SCAN the Al adatom on (0001) forms for under 0.15 eV, so in equilibrium this face wouldn't stay as it was cut."]}, "run_times": ["r²SCAN relaxation of the crystal, and its stresses in each functional, in the DFT code (8 atoms): 59 s on 16 vCPUs (AMD EPYC).", "r²SCAN relaxation of the clean face in the DFT code (20 atoms): 19 s on 16 vCPUs (Intel Xeon).", "r²SCAN relaxation, 4 runs (59 to 60 atoms): 14 to 68 s each on 16 vCPUs (AMD EPYC, Intel Xeon).", "r²SCAN single point, with a search for lower electronic states, in the DFT code, 4 runs (59 to 60 atoms): 97 to 270 s each on 16 vCPUs (AMD EPYC, Intel Xeon).", "PBEsol single point, with a search for lower electronic states, in the DFT code, 4 runs (59 to 60 atoms): 41 to 248 s each on 16 vCPUs (AMD EPYC, Intel Xeon).", "RPBE single point, with a search for lower electronic states, in the DFT code, 4 runs (59 to 60 atoms): 33 to 80 s each on 16 vCPUs (AMD EPYC, AMD EPYC 9R45, Intel Xeon).", "r²SCAN vibrations in the DFT code (60 atoms): 199 s on 16 vCPUs (AMD EPYC).", "search for forms and paths on a learned potential, 2 runs (59 atoms): 124 to 195 s each on 16 vCPUs (AMD EPYC, Intel Xeon).", "r²SCAN single points on proposed structures in the DFT code (59 atoms): 22 s on 16 vCPUs (AMD EPYC).", "r²SCAN vibrations, for some of the atoms, in the DFT code, 2 runs (59 atoms): 727 to 955 s each on 16 vCPUs (AMD EPYC, Intel Xeon)."]}